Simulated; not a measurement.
{"formula": "Ba6PtS5", "space_group": "C2/m", "property": "band gap under pressure", "method": {"name": "r²SCAN+rVV10, from cells of slightly less and more volume with the shape and atoms relaxed, at 0 K", "program": "dft", "known_error": "In our tests of r²SCAN on nine mostly stiff crystals without moments, the gap's dE/d ln V was on average 1.0 eV from the measured one and its dE/dP 7 meV per GPa, though a soft crystal's error per GPa can be many times that."}, "notes": ["The slopes leave out spin–orbit coupling, which can change them.", "The remaining notes are on the crystal's structure and ground state.", "The gap in r²SCAN+rVV10 is typically 20 to 30% too narrow, by our tests.", "With spin–orbit coupling a gap in r²SCAN+rVV10 is usually too narrow, so it needn't be nearer the real one than the gap without."], "caution": "Some of these results are doubtful; see the notes after them.", "structure": {"cell": {"a": 7.816, "b": 13.538, "c": 7.816, "beta": 109.48}, "sites": [["Ba", "4i", 0.2498, 0, 0.7499], ["Ba", "8j", 0.2502, 0.3334, 0.7505], ["Pt", "2a", 0, 0, 0], ["S", "2d", 0, 0.5, 0.5], ["S", "4g", 0, 0.3336, 0], ["S", "4h", 0, 0.1673, 0.5]], "relaxed_in": "r²SCAN+rVV10", "starting_structure": "a calculated one from the Alexandria database"}, "values": {"gap_slope_with_pressure_meV_per_GPa": null, "gap_slope_with_log_volume_eV": null, "least_direct_gap_slope_with_log_volume_eV": 0.8, "hydrostatic_bulk_modulus_GPa": 45.9}, "ground_state": {"method": "r²SCAN+rVV10", "program": "dft", "energy_above_hull_meV_per_atom": 32, "band_gap_eV": 2.86, "band_gap_with_spin_orbit_eV": 2.6, "magnetic_order": "none"}, "notes_on_the_results": {"notes": ["With 2% less and more volume (steps of 0.02 in ln V), and the shape and atoms relaxed, the pressure changes by +0.96 and −0.88 GPa, which is a bulk modulus of 45.9 GPa. Each 1% of volume changes a by 0.33%, b by 0.34% and c by 0.33%, and the angles too.", "The r²SCAN+rVV10 gap changes by −22 meV when squeezed and by +14 meV when stretched. Those make no single slope, as the top of the valence bands moves to another k-point when stretched. The squeezed side alone gives a dE/d ln V of 1.10 eV and the stretched side 0.68, and neither counts as a result.", "The least direct gap changes by −19 meV when squeezed and by +13 meV when stretched, so its dE/d ln V is 0.80 eV and its dE/dP is −17.4 meV per GPa.", "A slope of under 1 eV in the volume is within the method's error, so even its sign is unsure."]}, "run_times": {"this_property": ["r²SCAN+rVV10 relaxation in a fixed cell, 7 runs (12 atoms, 108 k-points): from 10 s (1 step) to 19 s (3 steps) on 16 vCPUs (AMD EPYC), summing to 95 s.", "r²SCAN+rVV10 single point with band energies, 3 runs (12 atoms, 3×3×3 k-mesh): from 8 s to 10 s (both of those: bands at 51 k-points) on 16 vCPUs (AMD EPYC), summing to 27 s.", "Together these used 33 vCPU-minutes."]}}